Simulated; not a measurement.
{"formula": "HfZn2", "space_group": "Fd-3m", "property": "relaxed structure and ground state", "method": {"name": "revPBE", "program": "dft", "in_general": "The crystal is relaxed with density functional theory in a plane-wave PAW code, using revPBE, a GGA functional, with spin. DFT starts from a learned potential's guess (PET-MAD or PET-OMat) where that lies near the starting structure, and from the starting structure too where the guess goes far. A few collinear magnetic orders are tried wherever a moment survives, and the relaxation keeps the starting symmetry unless such an order lowers it. All this is at 0 K, for perfectly ordered crystals, without zero-point energy, spin–orbit coupling, a Hubbard U or long-range dispersion forces."}, "structure": {"origin_choice": 2, "cell": {"a": 7.404}, "sites": [["Hf", "8a", 0.125, 0.125, 0.125], ["Zn", "16d", 0.5, 0.5, 0.5]], "relaxed_in": "revPBE", "starting_structure": "a measured one from the Crystallography Open Database", "before_relaxation": {"space_group": "Fd-3m", "origin_choice": 2, "cell": {"a": 7.32}, "sites": [["Hf", "8a", 0.125, 0.125, 0.125], ["Zn", "16d", 0.5, 0.5, 0.5]]}}, "values": {"volume_Å3_per_atom": 16.91, "density_g_per_cm3": 10.12, "formation_energy_eV_per_atom": -0.204, "band_gap_eV": 0.0, "magnetic_order": "ferromagnetic", "net_spin_moment_μB_per_formula_unit": 0.83, "largest_atomic_spin_moment_μB": 0.48}, "measured": ["Measured at an unlisted temperature: a = 7.320 Å (Zeitschrift für Naturforschung B 36, 1547, 1981; COD 7221109). The relaxed volume is 3.5% larger."], "notes_on_the_results": {"notes": ["Relaxed HfZn₂: space group Fd-3m, 6 atoms in the primitive cell, 16.91 Å³ per atom, 10.12 g/cm³", "Neighbours: Hf has 12 Zn at 3.07 Å and 4 Hf at 3.21 Å. Zn has 6 Zn at 2.62 Å and 6 Hf at 3.07 Å [icosahedron].", "Formation energy: −0.204 eV per atom, from hcp Hf (space group P6_3/mmc) and hcp Zn (space group P6_3/mmc).", "Magnetism: ferromagnetic, with a net moment of 0.83 μB per formula unit (μ₀M = 0.191 T). The moments within atomic spheres, whose radii are about 0.4 of each atom's shortest bond and so grow with it, are Hf 0.48 μB.", "This is the lowest state found from seven collinear starts. On the structure relaxed from parallel spins, rougher runs with fewer k-points give the states these energies in meV per Hf, by the share of Hf–Hf pairs that are opposed: parallel, 0; 1/4 at 3.21 Å and 7/12 at 6.14 Å (0.3 μB on Hf), +17.7; 1/4 at 3.21 Å and 3/4 at 6.14 Å (0.3 μB on Hf), +18.6; half at 3.21 Å and half at 6.14 Å (0.2 μB on Hf), +30. With each relaxed and with the full k-points, the best other state of short period lies 16.9 meV per Hf higher. An order that turns over less often, as with two layers up and two down, or unevenly, as with one spin in four, lies closer to parallel spins, at +13.2 meV per Hf with the full k-points, but isn't counted as the best other state. The list leaves out the state without moments, which lies at +37.", "Band gap (revPBE): none, so it is a metal. The density of states at the Fermi level, averaged over about 0.1 eV, is 0.69 per eV per atom. Its spin polarisation is 35%, in favour of the minority spin."]}, "run_times": {"this_calculation": ["revPBE single point, 10 runs: from 2 s (6 atoms, 7×7×7 k-mesh, light settings) to 1.7 min (12 atoms, 216 k-points, spin-polarised, light settings) on 4 vCPUs (Intel Xeon), summing to 4.6 min.", "revPBE single point, 4 runs (spin-polarised): from 9 s (12 atoms, 512 k-points) to 42 s (24 atoms, 256 k-points) on 16 vCPUs (AMD EPYC), summing to 1.8 min.", "revPBE relaxation (6 atoms, 432 k-points, spin-polarised, 5 steps): 55 s on 4 vCPUs (Intel Xeon).", "revPBE relaxation, 2 runs (spin-polarised): 37 s (12 atoms, 196 k-points, 7 steps) and 87 s (24 atoms, 96 k-points, 5 steps) on 16 vCPUs (AMD EPYC).", "revPBE single point with band energies (6 atoms, 1,024 k-points, bands at 83 k-points, spin-polarised): 41 s on 4 vCPUs (Intel Xeon).", "Together these used 87 vCPU-minutes."]}}